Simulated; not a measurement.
{"material": "Cmcm TiSi₂(010) on Fm-3m Ca(100)", "family": "joints between two conductors", "design": {"substrate": "Ca", "film": "TiSi2 Cmcm", "fit": 1}, "method": "One abrupt interface between two stoichiometric slabs in vacuum, at 0 K, with the film strained to the substrate. Indices are on the axes of each space group's standard setting. Each crystal was relaxed beforehand in r²SCAN+rVV10 in VASP. The learned potential PET-MAD ranked its faces and endings, and with D3 chose the arrangement, and but for magnetic metals and some other magnets set the film's thinning and inner displacements and each slab's far face, which DFT holds as they are. r²SCAN+rVV10 in our DFT code (PAW, 480 eV, dipole correction) relaxed up to 6 Å on each side of the interface, and the same atoms of each slab alone, for up to three pairs of endings. The values are those of the pair with the highest work of separation less the cost of its two cuts, which is the potential's less what the bare slabs gain in DFT.", "check_against_measurements": {"summary": "The works were compared with published values for 30 pairs. The 6 pairs of solid elements, whose values rest on estimated surface energies, were 0.27 J/m² off (root mean square), but the 24 of a metal on a carbide, nitride or boride, mostly measured as liquid drops and then raised by 28% (the median by which the solid metals' calculated surface energies exceed their liquids' measured surface tensions), were 1.3 J/m² too high on average, and their differences hardly beat predicting none (1.15 against 1.26 J/m²). The work functions of 41 faces, nearly all of elements, were 0.31 eV off, and 0.11 eV too low on average. Works between other compounds, and the distance, are unchecked. About a fifth of the library was added after this comparison: most of its magnets, ordered alloys and semimetals, every crystal of over 24 atoms, and those with Pr, Nd or a noble gas.", "properties": {"work of separation": {"bar": "missed, with an error in a change of 1.18 J/m², against a bar of 0.45 and 1.44 for predicting no change", "least_change_taken_as_resolved": "1.45 J/m²"}, "contact potential": {"bar": "missed, with an error in a change of 0.41 eV, against a bar of 0.30 and 0.82 for predicting no change", "least_change_taken_as_resolved": "0.45 eV"}}}, "warnings": ["Nothing tests how far the two crystals would react in time, or whether this interface could be grown. Other faces, endings or oxygen contents can give very different values."], "substrate": {"formula": "Ca", "space_group": "Fm-3m", "lattice_lengths_A": [5.555, 5.555, 5.555], "face": "(100)", "cells_in_the_ending": 1, "outer_planes_before_relaxing": "Ca, Ca at 2.8 Å", "bare_work_function_eV": 2.85}, "film": {"formula": "TiSi2", "space_group": "Cmcm", "lattice_lengths_A": [3.522, 13.501, 3.563], "face": "(010)", "cells_in_the_ending": 1, "outer_planes_before_relaxing": "Si₂, Ti at 2.0 Å, Si at 2.6 Å", "on_the_relaxed_bare_face": "each element's outermost atom lies at a depth of 0.0 Å for Si and 2.1 Å for Ti", "note": "The lattice lengths are the unstrained crystal's, and the bare levels the strained film's.", "bare_work_function_eV": 5.31}, "fit": "5 cells of TiSi₂(010) on 4 of Ca(100), with [10-2] along [011], in 61.7 Å² and 80 atoms; the film is strained by −0.3% and −1.4% in the plane and +0.5% along its normal", "values": {"work_of_separation_J_per_m2": 2.33, "shortest_distance_across_A": 2.89, "contact_potential_eV": 2.46}, "standard_errors": {"work_of_separation_J_per_m2": 0.3, "contact_potential_eV": 0.53, "shortest_distance_across_A": 0.04}, "definitions": {"work_of_separation_J_per_m2": "The energy to part the interface into two relaxed slabs, with the film still strained.", "shortest_distance_across_A": "The shortest distance between an atom of the substrate and one of the film.", "contact_potential_eV": "The film's work function less the substrate's, on the bare faces that join.", "standard_errors": "Rough allowances for tied endings, a field in a slab, charge in r²SCAN's bands or a semimetal's gap on the k-mesh. They aren't statistical, and leave out the method's own error."}, "search": ["the learned potential PET-MAD, with D3's dispersion, relaxed 30 placings of 3 pairs of endings, and has a work of separation of 2.12 J/m² for this one", "TiSi₂ ends, before relaxing and in one cell of its face, in Si₂, Ti at 2.0 Å, Si at 2.6 Å"], "other_endings": ["in the same DFT with TiSi₂ ending in Ti, Si at 0.6 Å, Si at 2.2 Å, Ti at 2.8 Å, which ranks 0.40 J/m² behind: contact potential +0.87 eV and work of separation 1.92 J/m², with a bare work function of 3.71 eV for TiSi₂ and Si–Ca nearest across (its joined cell's furthest atom, of Si, moved 1.76 Å; less sure, for a rearranged joined cell)", "in the same DFT with TiSi₂ ending in Si, Ti at 0.6 Å, Si₂ at 2.6 Å, which ranks 0.42 J/m² behind: contact potential +1.40 eV and work of separation 1.74 J/m², with a bare work function of 4.24 eV for TiSi₂ and Si–Ca nearest across (its joined cell's furthest atom, of Si, moved 0.77 Å)", "another pair of endings ties with the first, in this ranking or in the potential's alone, so its values could have come first"], "bonding": "shortest distance across 2.89 Å (Si–Ca, the film's atom first); contacts within 1.17 times their covalent radii and 0.7 Å of both atoms' shortest: Si–Ca 25.9 per nm² at 2.89–3.31 Å", "structure": {"cell_A": [[7.856, 0.0, 0.0], [0.0, 7.856, 0.0], [0.0, 0.0, 38.4]], "symbols": "Ca Ca Ca Ca Ca Ca Ca Ca Ca Ca Ca Ca Ca Ca Ca Ca Ca Ca Ca Ca Ti Si Si Ti Si Si Ti Si Si Ti Si Si Ti Si Si Ti Si Si Ti Si Si Ti Si Si Ti Si Si Ti Si Si Ti Si Si Ti Si Si Ti Si Si Ti Si Si Ti Si Si Ti Si Si Ti Si Si Ti Si Si Ti Si Si Ti Si Si", "substrate_atoms": 20, "positions_from_the_learned_potential_A": [[7.85, 7.85, 6.61], [1.96, 1.96, 9.29], [0.0, 0.0, 12.05], [1.96, 1.98, 14.74], [7.4, 7.18, 17.94], [7.85, 3.92, 6.61], [1.96, 5.89, 9.29], [-0.0, 3.93, 12.05], [1.97, 5.91, 14.91], [0.71, 3.53, 17.93], [3.93, 7.85, 6.61], [5.89, 1.96, 9.29], [3.93, -0.0, 12.05], [5.88, 1.96, 15.02], [3.19, 0.45, 17.94], [3.93, 3.92, 6.61], [5.89, 5.89, 9.29], [3.93, 3.93, 12.05], [5.9, 5.88, 14.74], [4.36, 4.65, 17.94], [2.74, 0.43, 31.79], [0.38, 1.21, 31.63], [1.95, 2.0, 29.87], [1.16, 7.5, 29.17], [2.73, 0.43, 27.22], [0.38, 1.21, 27.22], [1.95, 2.0, 25.23], [1.16, 7.49, 24.64], [1.15, 3.57, 23.03], [0.4, 1.21, 22.46], [1.95, 1.99, 20.37], [1.19, 7.51, 20.4], [7.45, 6.71, 31.79], [5.09, 7.5, 31.63], [6.66, 0.43, 29.87], [5.88, 5.93, 29.17], [7.44, 6.71, 27.22], [5.09, 7.5, 27.22], [6.66, 0.43, 25.23], [5.88, 5.92, 24.63], [5.88, 1.99, 23.06], [5.09, 7.47, 22.46], [6.66, 0.45, 20.53], [5.88, 5.92, 20.36], [4.31, 5.14, 31.79], [1.95, 5.93, 31.63], [3.52, 6.71, 29.87], [2.73, 4.35, 29.17], [4.3, 5.14, 27.22], [1.95, 5.93, 27.22], [3.52, 6.71, 25.23], [2.73, 4.36, 24.64], [2.74, 0.41, 23.04], [1.95, 5.92, 22.42], [3.54, 6.68, 20.41], [2.7, 4.33, 20.4], [1.16, 3.57, 31.79], [6.66, 4.36, 31.63], [0.38, 5.14, 29.87], [7.45, 2.78, 29.17], [1.16, 3.57, 27.22], [6.66, 4.36, 27.22], [0.38, 5.14, 25.23], [7.45, 2.79, 24.65], [7.45, 6.72, 23.03], [6.67, 4.37, 22.46], [0.36, 5.17, 20.41], [7.42, 2.77, 20.51], [5.88, 2.0, 31.79], [3.52, 2.78, 31.63], [5.09, 3.57, 29.87], [4.3, 1.21, 29.17], [5.87, 2.0, 27.22], [3.52, 2.79, 27.22], [5.09, 3.57, 25.23], [4.3, 1.21, 24.65], [4.3, 5.12, 23.03], [3.5, 2.77, 22.46], [5.1, 3.54, 20.53], [4.33, 1.22, 20.51]], "relaxed_positions_A": [[7.85, 7.85, 6.61], [1.96, 1.96, 9.29], [0.0, 0.0, 12.05], [1.95, 1.98, 14.74], [7.39, 7.18, 18.0], [7.85, 3.92, 6.61], [1.96, 5.89, 9.29], [0.0, 3.93, 12.05], [1.97, 5.9, 14.92], [0.73, 3.54, 18.0], [3.93, 7.85, 6.61], [5.89, 1.96, 9.29], [3.93, 0.0, 12.05], [5.88, 1.96, 15.05], [3.17, 0.44, 18.01], [3.93, 3.92, 6.61], [5.89, 5.89, 9.29], [3.93, 3.93, 12.05], [5.9, 5.89, 14.75], [4.37, 4.65, 18.0], [2.74, 0.42, 31.86], [0.38, 1.21, 31.7], [1.95, 1.99, 29.95], [1.16, 7.49, 29.25], [2.73, 0.42, 27.29], [0.38, 1.21, 27.29], [1.95, 1.99, 25.31], [1.17, 7.49, 24.69], [1.16, 3.57, 23.08], [0.39, 1.21, 22.56], [1.95, 1.99, 20.45], [1.2, 7.5, 20.46], [7.45, 6.71, 31.86], [5.09, 7.49, 31.7], [6.66, 0.42, 29.95], [5.88, 5.92, 29.25], [7.45, 6.71, 27.29], [5.09, 7.49, 27.29], [6.66, 0.42, 25.31], [5.88, 5.92, 24.68], [5.88, 1.99, 23.13], [5.09, 7.49, 22.55], [6.65, 0.44, 20.57], [5.88, 5.92, 20.42], [4.31, 5.14, 31.86], [1.95, 5.92, 31.7], [3.52, 6.71, 29.95], [2.74, 4.35, 29.25], [4.3, 5.14, 27.29], [1.95, 5.92, 27.29], [3.52, 6.71, 25.31], [2.74, 4.35, 24.69], [2.74, 0.42, 23.08], [1.95, 5.92, 22.53], [3.53, 6.68, 20.49], [2.71, 4.34, 20.46], [1.17, 3.56, 31.86], [6.66, 4.35, 31.7], [0.38, 5.14, 29.95], [7.45, 2.78, 29.25], [1.16, 3.56, 27.29], [6.66, 4.35, 27.29], [0.38, 5.14, 25.31], [7.46, 2.78, 24.7], [7.45, 6.71, 23.07], [6.67, 4.35, 22.55], [0.37, 5.16, 20.49], [7.43, 2.76, 20.53], [5.88, 1.99, 31.86], [3.52, 2.78, 31.7], [5.09, 3.56, 29.95], [4.31, 1.21, 29.25], [5.88, 1.99, 27.29], [3.52, 2.78, 27.29], [5.09, 3.56, 25.31], [4.3, 1.2, 24.7], [4.31, 5.13, 23.08], [3.51, 2.77, 22.56], [5.1, 3.55, 20.57], [4.33, 1.22, 20.53]], "largest_force_eV_per_A": 0.023}, "run_times": ["structure search with the learned potential PET-MAD and D3 (80 atoms): 152 s on 16 vCPUs (AMD EPYC).", "r²SCAN+rVV10 relaxation of a slab in our DFT code, 6 runs (60 to 80 atoms): 50 to 156 s each on 16 vCPUs (AMD EPYC).", "r²SCAN+rVV10 single point of a slab in our DFT code, 6 runs (60 to 80 atoms): 29 to 103 s each on 16 vCPUs (AMD EPYC, Intel Xeon).", "r²SCAN+rVV10 relaxation of a slab in our DFT code (20 atoms): 36 s on 16 vCPUs (AMD EPYC).", "r²SCAN+rVV10 single point of a slab in our DFT code (20 atoms): 28 s on 16 vCPUs (AMD EPYC)."]}